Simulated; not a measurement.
{"formula": "ZrMo2O8", "space_group": "C2/m", "property": "phonon spectrum", "method": {"name": "harmonic phonons by finite displacements in r²SCAN+rVV10", "program": "The DFT code for the forces and phonopy 4.13 for the interpolation, with our own scripts for the force constants and sums", "known_error": "In our tests of r²SCAN on insulators without moments, the highest optical frequency at Γ, without any longitudinal shift, was typically 1.3% from the measured one (91 crystals) and the entropy at 298 K 1.2% (62), with nine in ten within about 6 and 4%, but one soft polar mode was 30% too low."}, "notes": ["The force constants are from frozen waves at 6 distinct wavevectors, on a superlattice that is at least 10 Å across.", "The LO–TO splitting is from Born charges and ε∞ found by perturbation theory with r²SCAN.", "The sums over the modes are given whether or not the crystal survives to each temperature, and leave out anharmonicity and thermal expansion.", "An instability between the calculated wavevectors could be missed, as could a weak one to a uniform strain.", "The Debye temperature is that of a Debye spectrum with the same mean frequency, and can lie far from the usual one, which rests on the sound waves.", "The dispersion's lines are in the reciprocal axes of the conventional cell, and run from Γ up to the wave that doubles the primitive cell. A point with * is interpolated, which is least sure for the lowest branches, and can make a real mode imaginary. At ζ = 0 the longitudinal modes have their shift for that direction.", "Wavevectors q are in the reciprocal axes of the conventional cell.", "The remaining notes are on the crystal's structure and ground state.", "In a wide-gap oxide of Ti, V, Nb, Ta, Mo or W, the gap in r²SCAN+rVV10 is typically 0 to 15% below the measured edge of absorption, by our tests."], "caution": "The crystal's structure or ground state is in some doubt; see the notes after the results.", "structure": {"cell": {"a": 9.713, "b": 6.024, "c": 5.383, "beta": 94.35}, "sites": [["Zr", "2a", 0, 0, 0], ["Mo", "4i", 0.3452, 0, 0.3172], ["O", "4i", 0.1612, 0, 0.284], ["O", "4i", 0.3882, 0, 0.6325], ["O", "8j", 0.107, 0.2446, 0.8243]], "relaxed_in": "r²SCAN+rVV10", "starting_structure": "a calculated one from the Materials Project"}, "values": {"has_imaginary_modes": false, "highest_frequency_cm-1": 1007, "optical_frequencies_at_gamma_cm-1": [81, 109, 114, 136, 177, 179, 182, 183, 212, 213, 225, 234, 277, 299, 320, 323, 338, 355, 378, 378, 390, 423, 725, 742, 754, 758, 841, 922, 976, 992], "frequencies_at_zone_boundary_cm-1": {"q = (1/2, 1/2, 1/2)": [45, 56, 83, 124, 125, 146, 148, 154, 175, 181, 200, 209, 232, 239, 248, 253, 268, 298, 323, 346, 354, 357, 384, 395, 421, 735, 753, 762, 845, 903, 960, 984, 984], "q = (0, 0, 1/2)": [47, 62, 64, 91, 98, 126, 135, 150, 181, 198, 198, 203, 216, 239, 246, 272, 291, 303, 329, 337, 370, 370, 382, 407, 434, 727, 746, 753, 754, 916, 961, 988, 994], "q = (1, 0, 0)": [48, 68, 78, 83, 109, 138, 142, 159, 173, 180, 190, 221, 239, 246, 258, 266, 286, 329, 335, 337, 354, 371, 387, 399, 428, 732, 740, 753, 846, 914, 940, 979, 995], "q = (1/2, 1/2, 0)": [58, 73, 86, 109, 127, 131, 145, 154, 161, 188, 206, 218, 234, 240, 260, 277, 296, 307, 308, 338, 357, 366, 377, 414, 418, 738, 746, 754, 855, 913, 959, 978, 1002], "q = (1, 0, 1/2)": [64, 73, 99, 103, 116, 130, 137, 158, 162, 171, 208, 210, 214, 234, 262, 277, 311, 311, 319, 334, 352, 360, 377, 397, 432, 730, 753, 754, 822, 904, 960, 975, 994]}, "dispersion_cm-1": {"(ζ, 0, 0)": {"ζ = 0": [0, 0, 0, 81, 114, 117, 136, 177, 179, 183, 211, 212, 213, 225, 277, 281, 299, 323, 338, 344, 355, 378, 378, 423, 423, 725, 754, 758, 839, 922, 941, 984, 992], "ζ = 1/2*": [35, 57, 65, 79, 99, 121, 142, 173, 178, 185, 198, 210, 227, 250, 257, 273, 290, 326, 338, 347, 366, 371, 375, 404, 427, 729, 750, 754, 842, 919, 940, 982, 991], "ζ = 1": [48, 68, 78, 83, 109, 138, 142, 159, 173, 180, 190, 221, 239, 246, 258, 266, 286, 329, 335, 337, 354, 371, 387, 399, 428, 732, 740, 753, 846, 914, 940, 979, 995]}, "(0, ζ, 0)": {"ζ = 0": [0, 0, 0, 81, 109, 114, 137, 177, 182, 183, 184, 212, 213, 234, 277, 299, 304, 320, 323, 342, 370, 378, 378, 390, 423, 741, 754, 758, 841, 922, 976, 981, 992], "ζ = 1/2*": [50, 79, 92, 123, 126, 129, 138, 140, 177, 181, 199, 226, 235, 240, 254, 288, 294, 306, 306, 331, 365, 369, 374, 400, 431, 739, 746, 749, 855, 912, 958, 978, 1006], "ζ = 1": [48, 68, 78, 83, 109, 138, 142, 159, 173, 180, 190, 221, 239, 246, 258, 266, 286, 329, 335, 337, 354, 371, 387, 399, 428, 732, 740, 753, 846, 914, 940, 979, 995]}, "(0, 0, ζ)": {"ζ = 0": [0, 0, 0, 81, 114, 133, 136, 177, 179, 183, 199, 212, 213, 225, 237, 299, 305, 323, 334, 338, 355, 378, 378, 405, 423, 725, 742, 754, 758, 922, 962, 989, 992], "ζ = 1/4*": [33, 37, 40, 88, 108, 132, 142, 158, 181, 186, 195, 209, 215, 236, 243, 282, 295, 317, 329, 341, 360, 376, 381, 404, 429, 726, 744, 754, 756, 919, 961, 988, 993], "ζ = 1/2": [47, 62, 64, 91, 98, 126, 135, 150, 181, 198, 198, 203, 216, 239, 246, 272, 291, 303, 329, 337, 370, 370, 382, 407, 434, 727, 746, 753, 754, 916, 961, 988, 994]}}, "density_of_states": {"bin_width_cm-1": 100, "percent_of_modes": [10, 22, 20, 19, 5, 0, 0, 10, 3, 12, 0]}, "mean_frequency_cm-1": 385, "mean_frequency_by_element_cm-1": {"Zr": 207, "Mo": 295, "O": 430}, "debye_temperature_of_the_mean_frequency_K": 739, "widest_gap_cm-1": 281, "branch_groups": [{"branches": 25, "range_cm-1": [0, 444], "kinetic_energy_percent": {"O": 69, "Mo": 20, "Zr": 12}}, {"branches": 4, "range_cm-1": [725, 855], "kinetic_energy_percent": {"O": 81, "Mo": 18}}, {"branches": 1, "range_cm-1": [901, 922], "kinetic_energy_percent": {"O": 81, "Mo": 19}}, {"branches": 3, "range_cm-1": [939, 1007], "kinetic_energy_percent": {"O": 93}}], "zero_point_energy_meV_per_atom": 71.6, "vibrational_free_energy_meV_per_atom": {"50 K": 71, "100 K": 69, "200 K": 58, "298 K": 40, "600 K": -51, "1000 K": -226}, "vibrational_entropy_J_per_K_mol_atoms": {"50 K": 2.0, "100 K": 6.2, "200 K": 14.6, "298 K": 21.3, "600 K": 35.8, "1000 K": 47.8}, "isochoric_heat_capacity_J_per_K_mol_atoms": {"50 K": 3.6, "100 K": 8.9, "200 K": 15.2, "298 K": 18.5, "600 K": 22.6, "1000 K": 24.0}, "isochoric_specific_heat_at_298_K_J_per_g_K": 0.494, "mean_on_site_force_constant_N_per_m": {"Zr": 306, "Mo": 917, "O": 257}, "rms_displacement_along_one_axis_at_298_K_Å": {"Zr": 0.105, "Mo": 0.102, "O": 0.13}, "rms_displacement_along_one_axis_at_0_K_Å": {"Zr": 0.038, "Mo": 0.037, "O": 0.066}, "rms_displacement_by_axis_at_298_K_Å": {"Zr": {"a": 0.103, "b": 0.079, "c": 0.126}, "Mo": {"a": 0.113, "b": 0.079, "c": 0.109}, "O": {"a": 0.131, "b": 0.118, "c": 0.14}}}, "measured": ["Measured on ZrMo2O8 (cubic, Pa-3): heat capacity 210.06 J/(mol K) (298.15 K).", "Measured on ZrMo2O8 (cubic, Pa-3): heat capacity 19.096 J/(K·mol of atoms) (298.15 K).", "Measured on ZrMo2O8 (cubic, Pa-3): standard entropy 254.3 J/(mol K) (298.15 K, small chemical and phase impurities present).", "Measured on ZrMo2O8 (cubic, Pa-3): standard entropy 254.3 J/(mol K), or 23.12 J/(K·mol of atoms) (298.15 K, small chemical and phase impurities present)."], "ground_state": {"method": "r²SCAN+rVV10", "program": "dft", "energy_above_hull_meV_per_atom": 26, "magnetic_order": "none"}, "notes_on_the_results": {"notes": ["The optical frequencies at Γ are without the shift of the longitudinal modes, which takes none above the highest.", "The zone's boundary is listed only where a wave doubles the cell. The softest mode there has 38% of its kinetic energy on Mo, 38% on O and 24% on Zr. O moves furthest.", "The remaining notes are on the crystal's structure and ground state.", "The crystal's relaxation moved far from the starting structure.", "The crystal lies 26 meV per atom above another structure of this formula, a measured one (COD 1540280) in space group C2/c."]}, "run_times": {"this_property": ["r²SCAN+rVV10 single point (11 atoms, 128 k-points): 14 s on 4 vCPUs (AMD EPYC).", "r²SCAN+rVV10 single point, 91 runs: from 5 s (11 atoms, 128 k-points) to 16 s (22 atoms, 64 k-points) on 16 vCPUs, summing to 17 min.", "r²SCAN DFPT permittivity and Born charges with their ground state (11 atoms, 72 k-points, further k-points of its own for the field's response): 10 s on 16 vCPUs (AMD EPYC).", "phonopy, phonon spectrum and thermal properties from given force constants (11 atoms): 4 s on 4 vCPUs (AMD EPYC).", "phonopy, phonon density of states from given force constants (11 atoms): 4 s on 4 vCPUs (AMD EPYC).", "phonopy, phonon dispersion from given force constants (11 atoms): 2 s on 4 vCPUs (AMD EPYC).", "Together these used 4.5 vCPU-hours."]}}